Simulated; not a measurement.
{"formula": "Cs2CeF6", "space_group": "P-3m1", "property": "relaxed structure and formation energy", "method": {"name": "r²SCAN", "program": "dft", "known_error": "On oxides and halides in our tests, it missed measured formation enthalpies by 0.07 eV per atom and volumes by 1% on average. Its competing phases and elements may have used any of our builds. Put on one zero, their energies agreed within 0.13 meV per atom in nine of ten, but about one magnetic run in fifty ended in another state."}, "notes": ["A learned potential took the relaxation's first steps, and DFT finished it. No distortion of lower symmetry was looked for, except any that an order of spins or orbitals brings, so the crystal may be unstable against one.", "The hull is built from a list of measured and predicted phases of these elements, in the same method. Most of those were relaxed by a learned potential and then loosely by DFT, which in a few left the potential's cell as it was.", "The formation energy is relative to bcc Cs, fcc Ce and F₂ molecules.", "The gap of a halide in r²SCAN is typically 25 to 35% too narrow, by our tests."], "structure": {"cell": {"a": 6.61, "c": 4.94}, "sites": [["Cs", "2d", "1/3", "2/3", 0.2959], ["Ce", "1a", 0, 0, 0], ["F", "6i", 0.1605, 0.8395, 0.7682]], "relaxed_in": "r²SCAN", "before_relaxation": {"source": "a calculated one, made by putting other elements into a structure from the Materials Project or the Crystallography Open Database and relaxing it with the learned potential PET-OMat", "space_group": "P-3m1", "cell": {"a": 6.697, "c": 5.169}, "sites": [["Cs", "2d", "1/3", "2/3", 0.315], ["Ce", "1a", 0, 0, 0], ["F", "6i", 0.1582, 0.8418, 0.7728]]}}, "values": {"formation_energy_eV_per_atom": -3.615, "energy_above_hull_meV_per_atom": 0, "cohesive_energy_eV_per_atom": 4.79, "band_gap_eV": 3.5, "gap_is_direct": false, "least_direct_gap_eV": 3.52, "density_g_per_cm3": 4.62, "volume_Å3_per_atom": 20.77, "magnetic_order": "none", "dimensions_of_bonding": 3, "is_polar": false, "nearest_neighbours_Å": {"Ce–F": 2.17, "Cs–F": 3.06}, "neighbours": {"Cs": "12 F (3 at 3.06, 3 at 3.27 and 6 at 3.32 Å) [CsF₁₂ anticuboctahedron]", "Ce": "6 F at 2.17 Å [CeF₆ octahedron, angles 85 to 95°]", "F": "1 Ce at 2.17 Å and 4 Cs (1 at 3.06, 1 at 3.27 and 2 at 3.32 Å)"}, "lowest_mixture_of_other_formulas": [{"formula": "Cs3CeF7", "space_group": "Cm", "share_of_atoms": 0.611, "formation_energy_eV_per_atom": -3.498, "structure_is_by_analogy": true}, {"formula": "CsCeF5", "space_group": "P2_1/c", "share_of_atoms": 0.389, "formation_energy_eV_per_atom": -3.795, "structure_is_from": "the Materials Project"}], "energy_above_that_mixture_meV_per_atom": -2}, "notes_on_the_results": {"notes": ["Another structure of this formula, one built by analogy with a form of Cs₂PrF₆, in space group P-62m, lies 1 meV per atom above the crystal, which counts as a tie, and its volume is about 10% smaller.", "The relaxed crystal is itself among the listed phases, one from Alexandria.", "No moments survive from a start with parallel spins.", "The band gap is indirect, from M to A. The least direct gap lies at M."]}, "run_times": {"relaxation_and_ground_state": ["r²SCAN single point, 2 runs (9 atoms): 9 s (60 k-points, spin-polarised) and 10 s (243 k-points) on 4 vCPUs (AMD EPYC).", "r²SCAN relaxation (9 atoms, 60 k-points, 5 steps): 10 s on 4 vCPUs (AMD EPYC).", "r²SCAN single point with band energies, 2 runs (9 atoms, 60 k-points): 7 s (bands at 15 k-points) and 12 s (bands at 70 k-points) on 4 vCPUs.", "Together these used 3.2 vCPU-minutes."]}}